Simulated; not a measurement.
{"formula": "Sc2InTe4", "space_group": "Cmcm", "property": "relaxed structure and formation energy", "method": {"name": "r²SCAN+rVV10", "program": "dft", "known_error": "On compounds with a large volume per atom in our tests, it missed measured formation enthalpies by 0.06 eV per atom and volumes by 1.7% on average. Its competing phases and elements may have used any of our builds. Put on one zero, their energies agreed within 0.13 meV per atom in nine of ten, but about one magnetic run in fifty ended in another state."}, "notes": ["A learned potential took the relaxation's first steps, and DFT finished it. No distortion of lower symmetry was looked for, except any that an order of spins or orbitals brings, so the crystal may be unstable against one.", "The values with spin–orbit coupling rest on a further run, with no atom moved. All the others leave it out.", "The hull is built from a list of measured and predicted phases of these elements, in the same method. Most of those were relaxed by a learned potential and then loosely by DFT, which in a few left the potential's cell as it was.", "In our tests the cohesive energies of 22 transition metals missed by 0.4 eV per atom on average, and a compound carries its elements' errors in proportion.", "The states at the Fermi level are averaged over about 0.1 eV.", "A label such as Te1 counts that element's sites, in the structure's order.", "The formation energy is relative to hcp Sc (ferromagnetic in r²SCAN+rVV10, unlike the real metal; the moments lower that metal by about 40 meV per Sc atom), fcc In and trigonal Te.", "Our list of phases has no other structure of this formula, so none was compared."], "values": {"formation_energy_eV_per_atom": -1.071, "energy_above_hull_meV_per_atom": 85, "cohesive_energy_eV_per_atom": 4.08, "band_gap_eV": 0.0, "states_at_fermi_level_per_eV_per_atom": 0.18, "unenhanced_sommerfeld_coefficient_mJ_per_K2_per_mol_of_atoms": 0.43, "density_g_per_cm3": 5.79, "volume_Å3_per_atom": 29.28, "magnetic_order": "none", "formation_energy_with_spin_orbit_eV_per_atom": -1.064, "band_gap_with_spin_orbit_eV": 0.0, "states_at_fermi_level_with_spin_orbit_per_eV_per_atom": 0.2, "dimensions_of_bonding": 3, "is_polar": false, "nearest_neighbours_Å": {"Sc–Te": 2.89, "In–Te": 2.98}, "neighbours": {"Sc": "6 Te at 2.89 to 2.94 Å [ScTe₆ octahedron]", "In": "6 Te (2 at 2.98 and 4 at 3.29 Å) [2 more Te at 3.92 Å]", "Te1": "4 Sc at 2.92 Å", "Te2": "2 Sc at 2.94 Å and 2 In at 2.98 Å", "Te3": "3 Sc (2 at 2.89 and 1 at 2.91 Å) and 2 In at 3.29 Å"}, "lowest_mixture_of_other_formulas": [{"formula": "Sc2Te3", "space_group": "Fddd", "share_of_atoms": 0.714, "formation_energy_eV_per_atom": -1.442, "structure_is_from": "the Materials Project"}, {"formula": "InTe", "space_group": "R3m", "share_of_atoms": 0.286, "formation_energy_eV_per_atom": -0.439, "structure_is_by_analogy": true}], "energy_above_that_mixture_meV_per_atom": 85}, "structure": {"cell": {"a": 4.079, "b": 13.773, "c": 14.593}, "sites": [["Sc", "8f", 0, 0.364, 0.064], ["In", "4c", 0, 0.1032, 0.25], ["Te", "4a", 0, 0, 0], ["Te", "4c", 0, 0.4454, 0.25], ["Te", "8f", 0, 0.2742, 0.6165]], "relaxed_in": "r²SCAN+rVV10", "before_relaxation": {"source": "a calculated one from the Alexandria database", "space_group": "Cmcm", "cell": {"a": 4.113, "b": 13.887, "c": 14.708}, "sites": [["Sc", "8f", 0, 0.3637, 0.063], ["In", "4c", 0, 0.0999, 0.25], ["Te", "4a", 0, 0, 0], ["Te", "4c", 0, 0.4414, 0.25], ["Te", "8f", 0, 0.2732, 0.6165]]}}, "notes_on_the_results": {"notes": ["Through its 6 Te, Sc shares edges with 5 Sc and 1 In, and corners with 3 Sc (Sc–Te–Sc 135 to 180°) and 6 In. Through its 6 Te, In shares faces with 2 In, edges with 2 Sc, and corners with 12 Sc.", "No lower state came from starting with parallel or opposed spins.", "Its electrons could fill whole bands, but these overlap the next by at least 1.23 eV."]}, "run_times": {"relaxation_and_ground_state": ["The learned potential PET-MAD, first guess at the structure, which DFT may not use (14 atoms): 10 s on 4 vCPUs (Intel Xeon).", "r²SCAN+rVV10 single point, 10 runs: from 22 s (14 atoms, 80 k-points, spin-polarised, light settings) to 66 s (28 atoms, 40 k-points, spin-polarised, light settings) on 4 vCPUs, summing to 5.9 min.", "r²SCAN+rVV10 single point, 2 runs (28 atoms, 48 k-points, spin-polarised, light settings): 34 to 37 s each on 16 vCPUs (AMD EPYC).", "r²SCAN+rVV10 relaxation (14 atoms, 96 k-points, 6 steps): 4 s on one H100 GPU.", "r²SCAN+rVV10 single point with band energies (14 atoms, 180 k-points, bands at 130 k-points): 48 s on 4 vCPUs (Intel Xeon 6975P-C).", "r²SCAN+rVV10 single point with density of states (14 atoms, 54 k-points, 432-point k-mesh for the density of states): 49 s on 4 vCPUs (Intel Xeon).", "r²SCAN+rVV10+SOC single point with density of states (14 atoms, 54 k-points, 432-point k-mesh for the density of states): 4 s on one H100 GPU.", "Together these used 50 vCPU-minutes and 8 s of an H100."]}}